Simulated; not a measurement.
{"formula": "Hf3MnN", "space_group": "Cmcm", "property": "magnetic moments under pressure", "method": {"name": "r²SCAN, from cells of slightly less and more volume with the shape and atoms relaxed, at 0 K", "program": "dft", "known_error": "In our tests of r²SCAN on three strongly magnetic metals, the net moment's fall with pressure was within 12% of the measured one in two of them, but three times too small in YFe₂, and in 29 crystals whose d ln m/d ln V was 1 or more, another meta-GGA found no magnetic order in half, and typically differed by a factor of two in the rest."}, "notes": ["The values leave out spin–orbit coupling.", "The remaining notes are on the crystal's structure and ground state.", "r²SCAN can give a metal moments that are too large, or that the real one lacks, and can choose the wrong order."], "values": {"log_moment_slope_with_log_volume": 1.1, "hydrostatic_bulk_modulus_GPa": 135}, "structure": {"cell": {"a": 3.234, "b": 11.545, "c": 8.806}, "sites": [["Hf", "4c", 0, 0.0456, 0.25], ["Hf", "8f", 0, 0.3695, 0.0468], ["Mn", "4c", 0, 0.7439, 0.25], ["N", "4a", 0, 0, 0]], "relaxed_in": "r²SCAN", "starting_structure": "a calculated one, made by putting other elements into a structure from the Materials Project or the Crystallography Open Database and relaxing it with the learned potential PET-OMat"}, "ground_state": {"method": "r²SCAN", "program": "dft", "energy_above_hull_meV_per_atom": 37, "magnetic_order": "antiferromagnetic"}, "notes_on_the_results": {"notes": ["With 2% less and more volume (steps of 0.02 in ln V), and the shape and atoms relaxed, in the same magnetic order, the pressure changes by +2.81 and −2.59 GPa, which is a bulk modulus of 135 GPa. Each 1% of volume changes a by 0.28%, b by 0.32% and c by 0.40%.", "The integral of the spin density's size, which is 0.86 μB per atom, changes by −2.27% when squeezed and by +2.11% when stretched, so d ln m/d ln V is 1.10."]}, "run_times": {"this_property": ["r²SCAN relaxation in a fixed cell, 6 runs (10 atoms, 600 k-points, spin-polarised): from 37 s (2 steps) to 3.1 min (4 steps) on 16 vCPUs, summing to 11 min."]}}